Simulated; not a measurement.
{"formula": "Y4Ni6Al23", "space_group": "C2/m", "property": "surface energy and work function", "of": {"face": "(0 1 0)", "termination": "Y4Ni6Al23, with Y4Ni6Al23 at 2.03 Å beneath it as cut"}, "method": {"name": "r²SCAN on a slab", "program": "dft", "known_error": "In our r²SCAN tests, work functions were 0.2 eV too low on average and up to 0.7 (37 faces of 16 crystals), and five elements' mean surface energies within 21% of measurement; compounds' are untested."}, "notes": ["The slab has no spin, so any moment that Ni would take up at the face is left out.", "The surface stress is rough: in our test on one face of a metal, it went from 0.8 to 1.9 N/m with the mesh and the thickness.", "The cut breaks 21.2 Al–Al (2.59 to 3.04 Å), 12.1 Y–Al (3.03 to 3.16 Å), 10.6 Ni–Al (2.38 to 2.72 Å) and 3.0 Y–Ni (3.21 to 3.23 Å) bonds per nm², for the two new faces together.", "The slab is bare and stoichiometric. A learned potential (PET-OMat) chose its cut and starting positions, from which r²SCAN relaxed it. A reconstruction may have been missed, and no other thickness was tried."], "values": {"surface_energy_J_per_m2": 1.51, "work_function_eV": 4.26, "tensile_surface_stress_averaged_over_directions_N_per_m": 2.1, "outer_atoms_move_out_from_slab_middle_A": {"Y": 0.0, "Ni": -0.11, "Al": {"least": -0.09, "greatest": 0.27}}}, "structure": {"cell": {"a": 15.768, "b": 4.051, "c": 18.181, "beta": 112.92}, "sites": [["Y", "4i", 0.2646, 0, 0.7181], ["Y", "4i", 0.4275, 0, 0.0936], ["Ni", "4i", 0.0074, 0, 0.6367], ["Ni", "4i", 0.2269, 0, 0.8988], ["Ni", "4i", 0.3109, 0, 0.4322], ["Al", "2a", 0, 0, 0], ["Al", "4i", 0.0807, 0, 0.1869], ["Al", "4i", 0.09, 0, 0.551], ["Al", "4i", 0.0907, 0, 0.7801], ["Al", "4i", 0.1448, 0, 0.3579], ["Al", "4i", 0.2017, 0, 0.0208], ["Al", "4i", 0.255, 0, 0.546], ["Al", "4i", 0.2753, 0, 0.1756], ["Al", "4i", 0.3769, 0, 0.9047], ["Al", "4i", 0.391, 0, 0.3376], ["Al", "4i", 0.4321, 0, 0.5599], ["Al", "4i", 0.4677, 0, 0.7179]], "relaxed_in": "r²SCAN", "starting_structure": "a calculated one from the Materials Project", "slab": {"atoms": 198, "thickness_A": 12.2, "surface_cell": {"a": 15.77, "b": 18.18, "gamma": 67.1}}}, "ground_state": {"method": "r²SCAN", "program": "dft", "energy_above_hull_meV_per_atom": 4, "magnetic_order": "none"}, "run_times": {"this_property": ["The learned potential PET-OMat, first guess at the structure, which DFT may not use (33 atoms): 9 s on 4 vCPUs (AMD EPYC).", "The learned potential PET-OMat, screening and relaxations of candidate slabs, 5 runs: from 10 s (at most 112 atoms) to 6.2 min (at most 112 atoms, 12 faces) on 16 vCPUs (AMD EPYC), summing to 12 min.", "r²SCAN relaxation in a fixed cell, 4 runs (cell with vacuum): from 36 s (33 atoms, 45 k-points, 5 steps) to 3.6 min (198 atoms, 6 k-points, 5 steps) on 16 vCPUs (AMD EPYC), summing to 8.9 min.", "r²SCAN single point, 7 runs: from 49 s (33 atoms, 98 k-points, cell with vacuum) to 3.3 min (198 atoms, 12 k-points, cell with vacuum) on 16 vCPUs (AMD EPYC), summing to 14 min.", "Together these used 9.3 vCPU-hours.", "These runs were for 4 cuts of its faces together."]}}